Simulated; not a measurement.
{"formula": "Zr6Pd7Ga16", "space_group": "Fm-3m", "property": "electric field gradients and quadrupole couplings", "method": {"name": "r²SCAN", "program": "our DFT code", "known_error": "In our tests on 74 crystals, 83 quadrupole couplings of various elements lay typically 10% from the measured ones, and within 25% four times in five, though small ones can be far off."}, "notes": ["The gradients are for atoms at rest. Vzz is the tensor's principal value of largest size. A coupling is the size of eQVzz/h, for the isotope's tabulated quadrupole moment Q (Stone, IAEA, INDC(NDS)-0833, 2021). A site's number counts its element's sites in the structure's order."], "caution": "Some of these results are doubtful; see the notes after them.", "structure": {"cell": {"a": 12.408}, "sites": [["Zr", "24e", 0.305, 0, 0], ["Pd", "4a", 0, 0, 0], ["Pd", "24d", 0, 0.25, 0.25], ["Ga", "32f", 0.1227, 0.1227, 0.1227], ["Ga", "32f", 0.3413, 0.3413, 0.3413]], "relaxed_in": "r²SCAN", "starting_structure": "a calculated one from the Materials Project"}, "values": {"sites": {"Zr": {"Vzz_1e21_V_per_m2": 4.18, "asymmetry": 0.0, "isotope": "91Zr", "quadrupole_coupling_size_MHz": 17.8, "highest_NQR_line_MHz": 5.33}, "Pd1": {"Vzz_1e21_V_per_m2": 0.0}, "Pd2": {"Vzz_1e21_V_per_m2": -5.72, "asymmetry": 0.26, "isotope": "105Pd", "quadrupole_coupling_size_MHz": 91.2, "highest_NQR_line_MHz": 27.0}, "Ga1": {"Vzz_1e21_V_per_m2": 1.28, "asymmetry": 0.0, "Vzz_axis": "along ⟨111⟩ (towards a neighbouring Pd)", "isotope": "69Ga", "quadrupole_coupling_size_MHz": 5.29, "highest_NQR_line_MHz": 2.65}, "Ga2": {"Vzz_1e21_V_per_m2": 3.6, "asymmetry": 0.0, "Vzz_axis": "along ⟨111⟩", "isotope": "69Ga", "quadrupole_coupling_size_MHz": 14.9, "highest_NQR_line_MHz": 7.44}}}, "ground_state": {"method": "r²SCAN", "program": "our DFT code", "energy_above_hull_meV_per_atom": 50, "magnetic_order": "none"}, "notes_on_the_results": {"notes": ["By Löwdin's projections, Ga1's p orbital along the axis of Vzz holds 0.70 electrons, and the two across it 0.75 each on average; Ga2's p orbital along the axis of Vzz holds 0.73 electrons, and the two across it 0.81 each on average. These counts move charge from anions to cations, so they compare only between sites with like neighbours, and to about 0.03 electron. In our tests an imbalance of under 0.2 electron followed the gradient poorly.", "The gradient at Pd2 is what is left of large parts that cancel. In our repeats of gradients over 0.3 × 10²¹ V/m² that passed our other checks, our DFT code's and VASP's sizes differed by over a quarter at 3 of 36 sites of Pd and 12 of 55 of Pt.", "At Zr and Pd2, a coarser mesh of k-points may change the gradient by up to a quarter, or by 0.04 × 10²¹ V/m² where it is small."]}, "run_times": {"this_property": ["Our DFT code, r²SCAN single point with electric field gradients (29 atoms, 6×6×6 k-mesh): 19 s on 16 vCPUs (AMD EPYC).", "Our DFT code, r²SCAN single point with electric field gradients (29 atoms, 5×5×5 k-mesh): 27 s on 4 vCPUs (AMD EPYC).", "Our DFT code, r²SCAN single point (29 atoms, 6×6×6 k-mesh): 24 s on 16 vCPUs (AMD EPYC).", "Together these used 13 vCPU-minutes."]}}